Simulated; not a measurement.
{"formula": "Cs2Rb2TeSe", "space_group": "P4mm", "property": "effective masses", "method": {"name": "r²SCAN+rVV10 without spin–orbit coupling or phonons, as the bare bands' conductivity masses, averaged over each edge's carriers at 300 K", "program": "The DFT code and BoltzTraP2 26.3.1", "known_error": "We have no test on bands as narrow as its holes', whose masses depend strongly on the functional, and whose real carriers often hop as small polarons, while in our tests the electrons' masses of 12 semiconductors were 8% off HSE06's."}, "notes": ["A carrier's mass is the harmonic mean over directions.", "The distance to the next band is the least at one k-point, among the states within 0.1 eV of the edge.", "Spin–orbit coupling on its heavy atoms can change the masses markedly.", "The remaining notes are on the crystal's structure and ground state.", "The gap in r²SCAN+rVV10 is typically 20 to 30% too narrow, by our tests.", "With spin–orbit coupling a gap in r²SCAN+rVV10 is usually too narrow, so it needn't be nearer the real one than the gap without."], "caution": "Some of these results are doubtful; see the notes after them.", "structure": {"cell": {"a": 5.93, "c": 8.464}, "sites": [["Cs", "2c", 0.5, 0, 0], ["Rb", "2c", 0.5, 0, 0.4738], ["Te", "1a", 0, 0, 0.7222], ["Se", "1b", 0.5, 0.5, 0.2498]], "relaxed_in": "r²SCAN+rVV10", "starting_structure": "a calculated one from the Open Quantum Materials Database"}, "values": {"electron_mass_mₑ": 0.34, "electron_masses_by_direction_mₑ": {"in the ab plane": 0.35, "along c": 0.34}, "electron_density_of_states_mass_mₑ": 0.34, "effective_density_of_conduction_states_at_300_K_per_cm3": 4.9e+18, "conduction_bottom_at": "Γ", "distance_to_the_next_conduction_band_eV": 0.63, "hole_mass_mₑ": 4.3, "hole_masses_by_direction_mₑ": {"in the ab plane": 4.2, "along c": 4.4}, "hole_density_of_states_mass_mₑ": 9.3, "effective_density_of_valence_states_at_300_K_per_cm3": 7.1e+20, "valence_top_at": "A", "distance_to_the_next_valence_band_eV": 0.0}, "ground_state": {"method": "r²SCAN+rVV10", "program": "dft", "energy_above_hull_meV_per_atom": 42, "magnetic_order": "none"}, "notes_on_the_results": {"notes": ["HSE06 puts the valence top at Γ, so the holes' masses may differ from these.", "With spin–orbit coupling the valence top is at Γ, so the holes' masses may differ from these."]}, "run_times": {"this_property": ["r²SCAN+rVV10 single point with band energies (6 atoms, 36 k-points, bands at 30 k-points): 13 s on 4 vCPUs (Intel Xeon).", "r²SCAN+rVV10 single point with band energies, 4 runs (6 atoms, 36 k-points): from 9 s (bands at 119 k-points) to 33 s (bands at 320 k-points) on 16 vCPUs (Intel Xeon), summing to 74 s.", "BoltzTraP2, band interpolation and Boltzmann transport (6 atoms, 7 bands, 325 irreducible k-points): 4 s on 4 vCPUs (AMD EPYC).", "Together these used 21 vCPU-minutes."]}}